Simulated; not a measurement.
{"formula": "RbGdCdS3", "space_group": "Cmcm", "property": "relaxed structure and formation energy", "method": {"name": "r²SCAN+rVV10", "program": "dft"}, "notes": ["A learned potential took the relaxation's first steps, and DFT finished it. No distortion of lower symmetry was looked for, except any that an order of spins or orbitals brings, so the crystal may be unstable against one.", "The hull is built from a list of measured and predicted phases of these elements, in the same method. Most of those were relaxed by a learned potential and then loosely by DFT, which in a few left the potential's cell as it was.", "A label such as S1 counts that element's sites, in the structure's order.", "Our list of phases has no other structure of this formula, so none was compared.", "Its gap is called direct or indirect in the zone of the magnetic cell, which is twice as large as the crystal's primitive cell and folds its bands.", "The gap in r²SCAN+rVV10 is typically 20 to 30% too narrow, by our tests.", "r²SCAN+rVV10 can choose the wrong magnetic order, or give one to a crystal that really has none."], "structure": {"cell": {"a": 4.136, "b": 14.574, "c": 10.766}, "sites": [["Rb", "4c", 0, 0.2598, 0.25], ["Gd", "4a", 0, 0, 0], ["Cd", "4c", 0, 0.5428, 0.25], ["S", "4c", 0, 0.9386, 0.25], ["S", "8f", 0, 0.3757, 0.5485]], "relaxed_in": "r²SCAN+rVV10", "before_relaxation": {"source": "a calculated one from the Alexandria database", "space_group": "Cmcm", "cell": {"a": 4.181, "b": 15.054, "c": 10.882}, "sites": [["Rb", "4c", 0, 0.2598, 0.25], ["Gd", "4a", 0, 0, 0], ["Cd", "4c", 0, 0.5403, 0.25], ["S", "4c", 0, 0.9387, 0.25], ["S", "8f", 0, 0.38, 0.5489]]}}, "values": {"formation_energy_eV_per_atom": -1.648, "energy_above_hull_meV_per_atom": 40, "cohesive_energy_eV_per_atom": 4.26, "band_gap_eV": 2.99, "gap_is_direct": false, "least_direct_gap_eV": 3.03, "density_g_per_cm3": 4.62, "volume_Å3_per_atom": 27.04, "magnetic_order": "antiferromagnetic", "kind_of_order_is_decided_in_this_method": true, "net_moment_μB_per_formula_unit": 0.0, "dimensions_of_bonding": 3, "is_polar": false, "nearest_neighbours_Å": {"Cd–S": 2.47, "Gd–S": 2.8, "Rb–S": 3.33}, "neighbours": {"Rb": "8 S (2 at 3.33, 4 at 3.59 and 2 at 3.63 Å)", "Gd": "6 S (4 at 2.80 and 2 at 2.84 Å) and 4 Cd at 3.45 Å [GdS₆ octahedron, angles 85 to 95°]", "Cd": "4 S (2 at 2.47 and 2 at 2.57 Å) and 4 Gd at 3.45 Å [CdS₄ tetrahedron, angles 107 to 123°]", "S1": "2 Cd at 2.57 Å (107° apart), 2 Gd at 2.84 Å and 2 Rb at 3.33 Å", "S2": "1 Cd at 2.47 Å, 2 Gd at 2.80 Å and 3 Rb (2 at 3.59 and 1 at 3.63 Å)"}, "shortest_distances_of_other_pairs_Å": {"Rb–Cd": 3.78}, "lowest_mixture_of_other_formulas": [{"formula": "RbGdS2", "space_group": "R-3m", "share_of_atoms": 0.667, "formation_energy_eV_per_atom": -2.139, "structure_is_from": "the Materials Project"}, {"formula": "CdS", "space_group": "P6_3mc", "share_of_atoms": 0.333, "formation_energy_eV_per_atom": -0.786, "structure_is_from": "the Materials Project"}], "energy_above_that_mixture_meV_per_atom": 40}, "notes_on_the_results": {"notes": ["Through its 6 S, Gd shares edges with 2 Gd and 4 Cd, and corners with 2 Gd (Gd–S–Gd 143°). Through its 4 S, Cd shares edges with 4 Gd, and corners with 2 Cd (Cd–S–Cd 107°). That count leaves out Rb.", "The formation energy is relative to bcc Rb, ferromagnetic hcp Gd, hcp Cd and orthorhombic S₈."], "on_the_method": {"known_error": "On compounds with a large volume per atom in our tests, it missed measured formation enthalpies by 0.06 eV per atom and volumes by 1.7% on average. Its competing phases and elements may have used any of our builds. Put on one zero, their energies agreed within 0.13 meV per atom in nine of ten, but about one magnetic run in fifty ended in another state."}}, "run_times": {"relaxation_and_ground_state": ["The learned potential PET-OMat, first guess at the structure, which DFT may not use (12 atoms): 11 s on 4 vCPUs (Intel Xeon).", "r²SCAN+rVV10 single point, 9 runs (spin-polarised): from 19 s (12 atoms, 24 k-points, light settings) to 40 s (12 atoms, 48 k-points) on 4 vCPUs (Intel Xeon), summing to 4.5 min.", "r²SCAN+rVV10 single point, 5 runs (spin-polarised): from 8 s (24 atoms, 12 k-points, light settings) to 30 s (12 atoms, 144 k-points) on 16 vCPUs (Intel Xeon), summing to 88 s.", "r²SCAN+rVV10 relaxation (12 atoms, 48 k-points, spin-polarised, 6 steps): 24 s on 16 vCPUs (Intel Xeon).", "r²SCAN+rVV10 single point with band energies, 3 runs (24 atoms, 72 k-points, spin-polarised): from 27 s (bands at 10 k-points) to 95 s (bands at 68 k-points) on 16 vCPUs (Intel Xeon), summing to 2.8 min.", "Together these used 94 vCPU-minutes."]}}